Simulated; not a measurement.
{"formula": "BaSrMgP2", "space_group": "Cmc2_1", "property": "lattice thermal conductivity", "of": {"temperature_K": 600}, "method": {"name": "the phonons' Boltzmann equation with three-phonon, four-phonon and isotope scattering, and wave-like tunnelling between branches, on forces from r²SCAN+rVV10", "program": "The DFT code, phono3py 4.13 and FourPhonon 1.3, with our own scripts for the force constants", "known_error": "In our test of r²SCAN near 300 K on 44 crystals that are bonded in three dimensions, it lay typically 13% above single crystals' measured values and 50% above polycrystals', and one in ten was off by a factor of 2."}, "notes": ["Sr and Mg are ordered here on sites with like surroundings, over which a real sample may mix them at random. The conductivity is the ordered model's. Scattering by disorder is left out, so the disordered alloy's may be several times lower, above all where it mixes unlike masses.", "The conductivity is a mean over directions, for the perfect lattice as it is at 0 K, whether or not that survives to this temperature.", "The force constants were fitted to the forces in 142 randomly displaced supercells, with Born charges found by perturbation theory with r²SCAN.", "The strongest bonds set the cubic forces' share, which says little of a loosely held atom.", "The carriers' medians are weighted by the heat that each mode carries, and that of the free path needn't be the product of the other two. These medians follow whichever modes still carry the heat, so more scattering can raise them.", "Branches are counted from the lowest at each wavevector.", "The phonons' mesh has 810 wavevectors, and a listed mode's share of the heat is that of all its equivalent wavevectors together. The modes nearest Γ also stand for the longer waves that the mesh misses, so their shares, and those of the lowest frequencies, depend on the mesh.", "Tunnelling between branches is in the conductivity, and is left out of the shares of the heat and of the medians.", "Wavevectors q are in the reciprocal axes of the conventional cell. After ≡ comes the shortest equivalent one.", "The remaining notes are on the crystal's structure and ground state.", "The gap in r²SCAN+rVV10 is typically 20 to 30% too narrow, by our tests."], "values": {"conductivity_W_per_m_K": 1.6, "conductivity_by_axis_W_per_m_K": {"a": 2.2, "b": 1.2, "c": 1.5}, "isotopically_pure_conductivity_W_per_m_K": 1.6, "conductivity_in_100_nm_grains_W_per_m_K": 1.3, "conductivity_by_axis_within_one_100_nm_grain_W_per_m_K": {"a": 1.7, "b": 0.87, "c": 1.2}, "frequency_below_which_heat_is_carried_in_100_nm_grains_cm-1": {"50%": 51, "90%": 192}, "percent_of_heat_by_the_lowest_three_branches_in_100_nm_grains": 66, "lattice_thermal_diffusivity_mm2_per_s": 1.1, "isochoric_heat_capacity_MJ_per_m3_K": 1.44, "heat_carriers": {"median_free_path_nm": 20, "median_speed_km_per_s": 2.3, "median_lifetime_ps": 8.3, "percent_of_heat_capacity_that_carries_half_the_heat": 0.86}, "frequency_below_which_heat_is_carried_cm-1": {"50%": 45, "90%": 172}, "percent_of_heat_by_frequency_cm-1": {"0 to 25": 19, "25 to 50": 42, "50 to 75": 17, "75 to 100": 7, "100 to 125": 4, "125 to 150": 1, "150 to 175": 1, "175 to 200": 3, "200 to 225": 2, "over 225": 5}, "percent_of_heat_by_branch": {"1": 23, "2": 22, "3": 29, "4": 3, "5": 2, "6": 2, "7 to 30": 19}, "modes_that_carry_the_most_heat": [{"branch": 3, "at": "q = (1/15, 0, 0)", "equivalent_wavevectors": 2, "frequency_cm-1": 26, "speed_km_per_s": 5.0, "lifetime_ps": 36, "percent_of_heat": 3.6}, {"branch": 3, "at": "q = (0, 0, 1/9)", "equivalent_wavevectors": 2, "frequency_cm-1": 20, "speed_km_per_s": 3.8, "lifetime_ps": 58, "percent_of_heat": 3.2}, {"branch": 3, "at": "q = (0, 1/3, 1/9)", "equivalent_wavevectors": 4, "frequency_cm-1": 38, "speed_km_per_s": 4.4, "lifetime_ps": 18, "percent_of_heat": 2.9}, {"branch": 3, "at": "q = (1/15, 1/3, 1/9)", "equivalent_wavevectors": 8, "frequency_cm-1": 46, "speed_km_per_s": 4.3, "lifetime_ps": 9.4, "percent_of_heat": 2.5}, {"branch": 1, "at": "q = (1/15, 0, 1/9)", "equivalent_wavevectors": 4, "frequency_cm-1": 18, "speed_km_per_s": 2.4, "lifetime_ps": 58, "percent_of_heat": 2.3}, {"branch": 3, "at": "q = (1/15, 0, 1/9)", "equivalent_wavevectors": 4, "frequency_cm-1": 34, "speed_km_per_s": 4.6, "lifetime_ps": 14, "percent_of_heat": 2.1}, {"branch": 2, "at": "q = (1/15, 1/3, 1/9)", "equivalent_wavevectors": 8, "frequency_cm-1": 27, "speed_km_per_s": 2.7, "lifetime_ps": 19, "percent_of_heat": 2.1}, {"branch": 3, "at": "q = (0, 1/3, 0)", "equivalent_wavevectors": 2, "frequency_cm-1": 30, "speed_km_per_s": 4.5, "lifetime_ps": 17, "percent_of_heat": 2.0}], "heat_capacity_weighted_anharmonic_linewidth_percent_of_frequency": 3.4, "cubic_forces_at_classical_thermal_displacements_percent_of_harmonic": 24, "four_phonon_percent_of_heat_carrying_phonons_scattering": 8, "tunnelling_percent_of_conductivity": 9}, "structure": {"cell": {"a": 4.42, "b": 17.107, "c": 7.478}, "sites": [["Ba", "4a", 0, 0.203, 0], ["Sr", "4a", 0, 0.0341, 0.3181], ["Mg", "4a", 0, 0.4084, 0.1675], ["P", "4a", 0, 0.1631, 0.5862], ["P", "4a", 0, 0.445, 0.5211]], "relaxed_in": "r²SCAN+rVV10", "starting_structure": "a calculated one from the Open Quantum Materials Database"}, "ground_state": {"method": "r²SCAN+rVV10", "program": "dft", "energy_above_hull_meV_per_atom": 0, "magnetic_order": "none"}, "notes_on_the_results": {"notes": ["The conductivity would be 9% higher without four-phonon scattering, and 1% lower in the relaxation-time approximation.", "Our own correction for the longest sound waves, which phono3py's mesh samples poorly, gives 12% of the conductivity.", "The grains' walls are taken to scatter every phonon. The conductivity in grains includes 0.16 W/(m K) of tunnelling, which was calculated again with the walls' scattering added to the modes' widths. The values by axis within one grain include tunnelling.", "Tunnelling isn't calculated again for the mean values without four-phonon scattering and with one isotope of each element, but is held at 0.15 W/(m K).", "By the fitted force constants, the lowest optical mode at Γ is 66 cm⁻¹, moving the atoms mostly along a, with 98% of its kinetic energy on Ba; and the lowest mode of the waves that double the cell, at q = (1, 0, 1/2) ≡ (0, 1, 1/2), is 40 cm⁻¹, with 67% of its kinetic energy on Ba, 16% on Sr and 12% on P. Under 40 cm⁻¹ the fit can be off by tens of cm⁻¹, and can hide a weak instability. A mode can be low because its atoms are heavy, so these shares needn't show which atom is held most loosely.", "A separate calculation of its harmonic spectrum, by frozen waves, found no imaginary mode at its own wavevectors."]}, "run_times": {"this_property": ["Drawing of randomly displaced supercells: 1 s on 4 vCPUs (Intel Xeon).", "r²SCAN+rVV10 single point, 146 runs: from 7 s (40 atoms, 4 k-points) to 31 s (50 atoms, 18 k-points) on 16 vCPUs, summing to 31 min.", "r²SCAN DFPT permittivity and Born charges with their ground state (10 atoms, 120 k-points, further k-points of its own for the field's response): 39 s on 16 vCPUs (AMD EPYC).", "phono3py and FourPhonon, phonon Boltzmann transport with three-phonon scattering and randomly sampled four-phonon processes, after a fit of force constants to given forces (10 atoms, 810 three-phonon q-points): 3.4 min on 16 vCPUs (Intel Xeon).", "Together these used 9.2 vCPU-hours."]}}